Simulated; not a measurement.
{"formula": "C9H14ClNO6", "space_group": "C2/c", "property": "spin–orbit splittings at the band edges", "method": {"name": "r²SCAN with spin–orbit coupling", "program": "dft", "known_error": "In our tests on 11 semiconductors with no atom heavier than tellurium, r²SCAN's split-off energies were typically 5% under the measured ones (in Carrier and Wei, arXiv:cond-mat/0403409), while its gaps are usually too narrow, and its spin splittings have had only one test against measurement (Sakano et al., arXiv:1205.3005)."}, "notes": ["The bands, and so the gap, were made self-consistent with spin–orbit coupling, with no atom moved.", "The crystal has an inversion, which with time reversal keeps every level twofold, so no band's spins are split.", "Coordinates of k are in the reciprocal axes of the conventional cell.", "The remaining notes are on the crystal's structure and ground state.", "In a crystal of molecules, the gap in r²SCAN+rVV10 was typically 35 to 45% narrower than by G₀W₀ in our tests."], "values": {"r²SCAN_gap_without_the_coupling_eV": 3.47, "r²SCAN_gap_with_the_coupling_eV": 3.46, "valence_top_at": "zone-boundary point k = (0.5, 0.5, 0)", "conduction_bottom_at": "near k = (0, 1, 0.33)", "valence_spin_splitting_meV": 0, "valence_spin_splitting_coefficient_α_eV_Å": 0, "conduction_spin_splitting_meV": 0, "conduction_spin_splitting_coefficient_α_eV_Å": 0}, "structure": {"cell": {"a": 8.297, "b": 10.429, "c": 13.087, "beta": 102.56}, "sites": [["C", "4e", 0, 0.0115, 0.25], ["C", "8f", 0.0789, 0.0527, 0.6818], ["C", "8f", 0.0823, 0.1865, 0.6844], ["C", "8f", 0.1564, 0.0277, 0.1114], ["C", "8f", 0.1707, 0.2717, 0.6243], ["H", "4e", 0, 0.1154, 0.25], ["H", "4e", 0, 0.6555, 0.25], ["H", "8f", 0.1096, 0.272, 0.5416], ["H", "8f", 0.0938, 0.4143, 0.1168], ["H", "8f", 0.1716, 0.2951, 0.0757], ["H", "8f", 0.1733, 0.3692, 0.6542], ["H", "8f", 0.204, 0.264, 0.3696], ["H", "8f", 0.2544, 0.0299, -0.008], ["O", "8f", 0.1438, 0.3849, 0.0595], ["O", "8f", 0.178, 0.1426, 0.129], ["O", "8f", 0.1915, 0.0318, 0.5312], ["N", "4e", 0, 0.7555, 0.25], ["Cl", "4e", 0, 0.4532, 0.25]], "relaxed_in": "r²SCAN+rVV10", "starting_structure": "a measured one from the Crystallography Open Database"}, "ground_state": {"method": "r²SCAN+rVV10", "program": "dft", "energy_above_hull_meV_per_atom": 127, "magnetic_order": "none"}, "notes_on_the_results": {"notes": ["Without the coupling, neither edge is a threefold level that lies clear of the other bands, so no split-off energy is given.", "The remaining notes are on the crystal's structure and ground state.", "Its volume ends 9% smaller than in the measured structure from which it began. The calculation leaves out thermal and zero-point expansion."]}, "run_times": {"this_property": ["r²SCAN single point, 2 runs (62 atoms): 8 s (18 k-points) and 14 s (72 k-points) on 16 vCPUs (Intel Xeon).", "r²SCAN single point with band energies, 3 runs (62 atoms, 18 k-points): from 24 s (bands at 20 k-points) to 38 s (bands at 69 k-points) on 16 vCPUs (Intel Xeon), summing to 89 s.", "r²SCAN+SOC single point with band energies (62 atoms, 18 k-points, with a search for the band edges over many further k-points): 19 s on 16 vCPUs (Intel Xeon).", "Together these used 35 vCPU-minutes."]}}